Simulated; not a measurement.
{"formula": "AgHf4S8", "space_group": "F-43m", "property": "electric field gradients and quadrupole couplings", "method": {"name": "r²SCAN", "program": "dft", "known_error": "In our tests on 74 crystals, 83 quadrupole couplings of various elements lay typically 10% from the measured ones, and within 25% four times in five, though small ones can be far off."}, "notes": ["The gradients are for atoms at rest. Vzz is the tensor's principal value of largest size. A coupling is the size of eQVzz/h, for the isotope's tabulated quadrupole moment Q (Stone, IAEA, INDC(NDS)-0833, 2021). A site's number counts its element's sites in the structure's order.", "Spin–orbit coupling is left out, which can move the gradients at and beside Hf. In our tests it moved some heavy elements' by next to nothing, and Bi's in Bi₂Se₃ by over half."], "caution": "Some of these results are doubtful; see the notes after them.", "values": {"sites": {"Ag": {"Vzz_1e21_V_per_m2": 0.0}, "Hf": {"Vzz_1e21_V_per_m2": null}, "S1": {"Vzz_1e21_V_per_m2": 1.43, "asymmetry": 0.0, "Vzz_axis": "along ⟨111⟩ (towards a neighbouring Ag)", "isotope": "33S", "quadrupole_coupling_size_MHz": 2.39, "highest_NQR_line_MHz": 1.2}, "S2": {"Vzz_1e21_V_per_m2": -1.09, "asymmetry": 0.0, "Vzz_axis": "along ⟨111⟩", "isotope": "33S", "quadrupole_coupling_size_MHz": 1.83, "highest_NQR_line_MHz": 0.913}}}, "structure": {"cell": {"a": 10.535}, "sites": [["Ag", "4a", 0, 0, 0], ["Hf", "16e", 0.3781, 0.3781, 0.3781], ["S", "16e", 0.1346, 0.1346, 0.1346], ["S", "16e", 0.6195, 0.6195, 0.6195]], "relaxed_in": "r²SCAN", "starting_structure": "a calculated one from the Alexandria database"}, "ground_state": {"method": "r²SCAN", "program": "dft", "energy_above_hull_meV_per_atom": 47, "magnetic_order": "none"}, "notes_on_the_results": {"notes": ["In 10²¹ V/m², Vzz comes out as +0.09 (asymmetry 0.00) at Hf. That isn't given as a value, since it changes much with the k-points.", "By Löwdin's projections, S1's p orbital along the axis of Vzz holds 1.59 electrons, and the two across it 1.58 each on average; S2's p orbital along the axis of Vzz holds 1.57 electrons, and the two across it 1.53 each on average. These counts move charge from anions to cations, so they compare only between sites with like neighbours, and to about 0.03 electron. In our tests an imbalance of under 0.2 electron followed the gradient poorly.", "The remaining notes are on the crystal's structure and ground state.", "The ground state's Fermi level lies about 0.7 eV above a gap of about 1.0 eV, with 1 electron between them for every 13 atoms."]}, "run_times": {"this_property": ["r²SCAN single point with electric field gradients, 2 runs (13 atoms): 24 s (7×7×7 k-mesh) and 34 s (9×9×9 k-mesh) on 4 vCPUs (AMD EPYC).", "r²SCAN single point (13 atoms, 7×7×7 k-mesh): 31 s on 4 vCPUs (AMD EPYC).", "Together these used 5.9 vCPU-minutes."]}}